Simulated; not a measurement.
{"formula": "Ti3W", "space_group": "P2_1/m", "property": "surface energy and work function", "of": {"face": "(2 0 -3)", "termination": "Ti3W, with Ti3W at 2.26 Å beneath it as cut"}, "method": {"name": "r²SCAN on a slab", "program": "dft", "known_error": "In our r²SCAN tests, work functions were 0.2 eV too low on average and up to 0.7 (37 faces of 16 crystals), and five elements' mean surface energies within 21% of measurement; compounds' are untested."}, "notes": ["The surface stress is rough: in our test on one face of a metal, it went from 0.8 to 1.9 N/m with the mesh and the thickness.", "The cut breaks 26.9 Ti–W (2.71 to 3.48 Å) and 23.6 Ti–Ti (2.75 to 3.17 Å) bonds per nm², for the two new faces together.", "The slab is bare and stoichiometric. A learned potential (PET-OMat) chose its cut and starting positions, from which r²SCAN relaxed it. A reconstruction may have been missed, and no other thickness was tried.", "The values leave out spin–orbit coupling."], "values": {"surface_energy_J_per_m2": 2.23, "work_function_eV": 4.5, "tensile_surface_stress_averaged_over_directions_N_per_m": 1.2, "outer_atoms_move_out_from_slab_middle_A": {"Ti": {"least": -0.18, "greatest": 0.02}, "W": -0.16}}, "structure": {"cell": {"a": 6.652, "b": 3.165, "c": 7.103, "beta": 115.94}, "sites": [["Ti", "2e", 0.0213, 0.25, 0.3516], ["Ti", "2e", 0.5862, 0.25, 0.3794], ["Ti", "2e", 0.7994, 0.25, 0.8746], ["W", "2e", 0.3278, 0.25, 0.8862]], "relaxed_in": "r²SCAN", "starting_structure": "a calculated one from the Alexandria database", "slab": {"atoms": 40, "thickness_A": 11.3, "surface_cell": {"a": 3.17, "b": 18.76, "gamma": 90.0}}}, "ground_state": {"method": "r²SCAN", "program": "dft", "energy_above_hull_meV_per_atom": 69, "magnetic_order": "none"}, "notes_on_the_results": {"notes": ["Another cut of this face gives 2.08 J/m²."]}, "run_times": {"this_property": ["The learned potential PET-OMat, first guess at the structure, which DFT may not use (8 atoms): 8 s on 4 vCPUs (Intel Xeon).", "The learned potential PET-OMat, screening and relaxations of candidate slabs, 3 runs (at most 112 atoms): from 29 s (1 face) to 3.5 min (17 faces) on 16 vCPUs (Intel Xeon), summing to 4.5 min.", "r²SCAN relaxation in a fixed cell (16 atoms, 72 k-points, cell with vacuum, 5 steps): 44 s on 4 vCPUs (AMD EPYC 9R45).", "r²SCAN relaxation in a fixed cell, 3 runs (40 atoms, 24 k-points, cell with vacuum): from 63 s (5 steps) to 2.2 min (6 steps) on 16 vCPUs (AMD EPYC), summing to 4.4 min.", "r²SCAN single point, 4 runs: from 18 s (16 atoms, 162 k-points, cell with vacuum) to 80 s (40 atoms, 54 k-points, cell with vacuum) on 16 vCPUs (AMD EPYC), summing to 3.4 min.", "r²SCAN single point, 3 runs: from 51 s (8 atoms, 1,566 k-points) to 3.4 min (40 atoms, 54 k-points, cell with vacuum) on 4 vCPUs (Intel Xeon 6975P-C), summing to 5.5 min.", "Together these used 3.7 vCPU-hours.", "These runs were for 4 cuts of its faces together."]}}